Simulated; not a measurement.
{"formula": "NaCaVO4", "space_group": "Cmcm", "property": "Raman spectrum", "method": {"name": "harmonic modes at Γ, from force constants, Born charges and Raman tensors by perturbation theory in r²SCAN, with Placzek's formula for a powder's areas at 532 nm and 300 K, off resonance", "program": "The DFT code, with our own scripts for the modes, their symmetries and their areas", "known_error": "In our tests on 40 insulators, half of 110 measured Raman lines were met within 1.4%, and nine in ten within 7%; the line of largest area was the one that is measured strongest in 8 of 10 crystals (whose spectra we took from memory), and no efficiency was set against a measured one."}, "notes": ["Strongest means of largest area. Widths aren't calculated, and a narrow line may stand taller.", "Only a few kinds of bond are examined in naming a mode's motion, so it may also stretch others.", "The remaining notes are on the crystal's structure and ground state.", "In a chromate or an alkali metal's vanadate, the gap in r²SCAN can be too wide, as four were by 15 to 23% in our tests."], "caution": "Some of these results are doubtful; see the notes after them.", "values": {"lines_allowed_by_symmetry": 18, "strongest_line_cm-1": 891, "strongest_line_percent_of_area": 32, "strongest_line_efficiency_1e-9_per_cm_per_sr": 140, "total_efficiency_1e-9_per_cm_per_sr": 430, "lines": [{"frequency_cm-1": 77, "symmetry": "B3g", "area_percent_of_strongest": "<1", "kinetic_energy_and_motion": "O 42%, Na 31%, V 27%"}, {"frequency_cm-1": 87, "symmetry": "B1g", "area_percent_of_strongest": 10, "kinetic_energy_and_motion": "Na 89%"}, {"frequency_cm-1": 149, "symmetry": "B1g", "area_percent_of_strongest": "<1", "kinetic_energy_and_motion": "O 83%; turns VO₄ groups"}, {"frequency_cm-1": 161, "symmetry": "Ag", "area_percent_of_strongest": 3, "kinetic_energy_and_motion": "V 35%, Na 34%, O 31%; shifts VO₄ groups"}, {"frequency_cm-1": 175, "symmetry": "B1g", "area_percent_of_strongest": "<1", "kinetic_energy_and_motion": "O 61%, V 36%; shifts VO₄ groups"}, {"frequency_cm-1": 198, "symmetry": "Ag", "area_percent_of_strongest": 3, "kinetic_energy_and_motion": "Na 63%, O 25%"}, {"frequency_cm-1": 220, "symmetry": "B2g", "area_percent_of_strongest": "<1", "kinetic_energy_and_motion": "O 100%; turns VO₄ groups"}, {"frequency_cm-1": 244, "symmetry": "B3g", "area_percent_of_strongest": "<1", "kinetic_energy_and_motion": "Na 37%, O 33%, V 30%"}, {"frequency_cm-1": 304, "symmetry": "B3g", "area_percent_of_strongest": 4, "kinetic_energy_and_motion": "O 67%, Na 31%; turns VO₄ groups"}, {"frequency_cm-1": 362, "symmetry": "B2g", "area_percent_of_strongest": 73, "kinetic_energy_and_motion": "O 100%; bends VO₄ groups"}, {"frequency_cm-1": 365, "symmetry": "Ag", "area_percent_of_strongest": 44, "kinetic_energy_and_motion": "O 96%; bends VO₄ groups"}, {"frequency_cm-1": 383, "symmetry": "B1g", "area_percent_of_strongest": 2, "kinetic_energy_and_motion": "O 80%, V 18%; bends VO₄ groups"}, {"frequency_cm-1": 414, "symmetry": "B3g", "area_percent_of_strongest": 10, "kinetic_energy_and_motion": "O 91%; bends VO₄ groups"}, {"frequency_cm-1": 415, "symmetry": "Ag", "area_percent_of_strongest": 8, "kinetic_energy_and_motion": "O 82%, V 16%; bends VO₄ groups"}, {"frequency_cm-1": 751, "symmetry": "B1g", "area_percent_of_strongest": 6, "kinetic_energy_and_motion": "O 65%, V 35%; stretches V–O antisymmetrically"}, {"frequency_cm-1": 799, "symmetry": "Ag", "area_percent_of_strongest": 28, "kinetic_energy_and_motion": "O 75%, V 25%; stretches V–O antisymmetrically"}, {"frequency_cm-1": 891, "symmetry": "Ag", "area_percent_of_strongest": 100, "kinetic_energy_and_motion": "O 91%; stretches V–O"}, {"frequency_cm-1": 911, "symmetry": "B3g", "area_percent_of_strongest": 22, "kinetic_energy_and_motion": "O 67%, V 32%; stretches V–O antisymmetrically"}], "optical_modes_by_where_symmetry_allows_them": {"Raman": "6Ag + 5B1g + 2B2g + 5B3g", "infrared": "6B1u + 7B2u + 5B3u", "neither Raman nor infrared": "3Au"}, "mean_electronic_permittivity": 3.15}, "structure": {"cell": {"a": 5.876, "b": 9.262, "c": 7.119}, "sites": [["Na", "4c", 0, 0.3204, 0.25], ["Ca", "4a", 0, 0, 0], ["V", "4c", 0, 0.6472, 0.25], ["O", "8f", 0, 0.2469, 0.5576], ["O", "8g", 0.2396, 0.5367, 0.25]], "relaxed_in": "r²SCAN", "starting_structure": "a calculated one from the Materials Project"}, "ground_state": {"method": "r²SCAN", "program": "dft", "energy_above_hull_meV_per_atom": 13, "magnetic_order": "none"}, "notes_on_the_results": {"notes": ["The line at 362 cm⁻¹ is 73% as strong as the strongest, so the calculation's error could make them change places.", "In the vibration at 891 cm⁻¹, with the largest move of an atom taken as 0.1 Å, the first-order changes of length include +0.02 to +0.12 Å for V–O (1.68 to 1.74 Å long, and changing most at 1.68), −0.06 to 0.00 Å for Na–O (2.29 to 2.45 Å long, and changing most at 2.29) and −0.07 to −0.02 Å for Ca–O (2.32 to 2.37 Å long, and changing most at 2.32).", "For the three strongest lines, the sites with at least 15% of the kinetic energy are: O1 (80%) in the Ag line at 891 cm⁻¹; O2 (65%) and O1 (35%) in the B2g line at 362 cm⁻¹; O2 (69%) and O1 (27%) in the Ag line at 365 cm⁻¹. An element's sites are numbered in the structure's order.", "A separate calculation of its harmonic spectrum, by frozen waves, found no imaginary mode at its own wavevectors.", "The remaining notes are on the crystal's structure and ground state.", "The crystal lies 13 meV per atom above another structure of this formula, one built by analogy with a form of NaCaAsO₄, in space group Pnma."]}, "run_times": {"this_property": ["r²SCAN DFPT Γ-point phonons, permittivity and Born charges with their ground state (14 atoms, 48 k-points, further k-points of its own for the field's response): 24 s on 16 vCPUs (Intel Xeon).", "r²SCAN DFPT Raman tensors and χ⁽²⁾ with their ground state (14 atoms, 3×3×3 k-mesh, 48-point k-mesh for the density and further k-points of its own for the field's response): 41 s on 16 vCPUs (Intel Xeon).", "Together these used 17 vCPU-minutes."]}}